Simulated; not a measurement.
{"formula": "YC", "space_group": "C2/m", "property": "relaxed structure and formation energy", "method": {"name": "r²SCAN+rVV10", "program": "dft", "known_error": "On layered crystals in our tests, it missed measured formation enthalpies by 0.08 eV per atom and volumes by 1.9% on average. Its competing phases and elements may have used any of our builds. Put on one zero, their energies agreed within 0.13 meV per atom in nine of ten, but about one magnetic run in fifty ended in another state."}, "notes": ["A learned potential took the relaxation's first steps, and DFT finished it. No distortion of lower symmetry was looked for, except any that an order of spins or orbitals brings, so the crystal may be unstable against one.", "The hull is built from a list of measured and predicted phases of these elements, in the same method. Most of those were relaxed by a learned potential and then loosely by DFT, which in a few left the potential's cell as it was.", "In our tests the cohesive energies of 22 transition metals missed by 0.4 eV per atom on average, and a compound carries its elements' errors in proportion.", "The states at the Fermi level are averaged over about 0.1 eV.", "A label such as Y1 counts that element's sites, in the structure's order.", "Our list of phases has no other structure of this formula, so none was compared."], "caution": "Some of these results are doubtful; see the notes after them.", "structure": {"cell": {"a": 12.123, "b": 3.529, "c": 8.871, "beta": 131.07}, "sites": [["Y", "4i", 0.0633, 0, 0.367], ["Y", "4i", 0.2999, 0, 0.8879], ["C", "4i", 0.3798, 0, 0.2062], ["C", "4i", 0.4241, 0, 0.4012]], "relaxed_in": "r²SCAN+rVV10", "before_relaxation": {"source": "a calculated one from the Open Quantum Materials Database", "space_group": "C2/m", "cell": {"a": 12.17, "b": 3.548, "c": 8.852, "beta": 130.64}, "sites": [["Y", "4i", 0.0617, 0, 0.3652], ["Y", "4i", 0.2985, 0, 0.8861], ["C", "4i", 0.3801, 0, 0.2058], ["C", "4i", 0.4252, 0, 0.4017]]}}, "values": {"formation_energy_eV_per_atom": -0.37, "energy_above_hull_meV_per_atom": 107, "cohesive_energy_eV_per_atom": 6.4, "band_gap_eV": 0.0, "states_at_fermi_level_per_eV_per_atom": 0.48, "unenhanced_sommerfeld_coefficient_mJ_per_K2_per_mol_of_atoms": 1.13, "density_g_per_cm3": 4.68, "volume_Å3_per_atom": 17.89, "magnetic_order": "ferromagnetic", "kind_of_order_is_decided_in_this_method": false, "net_moment_μB_per_formula_unit": 0.21, "dimensions_of_bonding": 2, "is_polar": false, "nearest_neighbours_Å": {"C–C": 1.44, "Y–C": 2.31}, "neighbours": {"Y1": "6 C (2 at 2.43, 2 at 2.59 and 2 at 2.64 Å) and 7 Y at 3.38 to 3.68 Å", "Y2": "5 C (1 at 2.31, 2 at 2.48 and 2 at 2.81 Å) and 8 Y at 3.38 to 3.68 Å", "C1": "1 C at 1.44 Å and 5 Y (1 at 2.31, 2 at 2.43 and 2 at 2.48 Å)", "C2": "2 C at 1.44 and 1.49 Å (128° apart) and 6 Y (2 at 2.59, 2 at 2.64 and 2 at 2.81 Å)"}, "lowest_mixture_of_other_formulas": [{"formula": "Y3C4", "space_group": "P4/mnc", "share_of_atoms": 0.7, "formation_energy_eV_per_atom": -0.499, "structure_is_from": "the Materials Project"}, {"formula": "Y2C", "space_group": "R-3m", "share_of_atoms": 0.3, "formation_energy_eV_per_atom": -0.428, "structure_is_from": "the Materials Project"}], "energy_above_that_mixture_meV_per_atom": 107}, "notes_on_the_results": {"notes": ["Through its 6 C, Y1 shares faces with 4 Y, edges with 5 Y, and corners with 4 Y (Y–C–Y 102 to 131°). Through its 5 C, Y2 shares a face with 1 Y, edges with 7 Y, and corners with 4 Y (Y–C–Y 102 to 131°).", "The strongest bonds, judged by their lengths, form layers, and the shortest contact between those is Y–Y at 3.85 Å.", "The formation energy is relative to hcp Y (ferromagnetic in r²SCAN+rVV10, unlike the real metal; the moments lower that metal by about 40 meV per Y atom) and graphite.", "The magnetic order is undecided, since no order with opposed spins was tried. DFT often gives a metal weak moments that the real one lacks, so this one's may not be real."]}, "run_times": {"relaxation_and_ground_state": ["The learned potential PET-MAD, first guess at the structure, which DFT may not use (8 atoms): 14 s on 4 vCPUs (AMD EPYC).", "r²SCAN+rVV10 single point, 4 runs (8 atoms): from 13 s (240 k-points, spin-polarised, light settings) to 34 s (81 k-points, spin-polarised) on 4 vCPUs (Intel Xeon), summing to 79 s.", "r²SCAN+rVV10 single point, 2 runs (8 atoms, 648 k-points): 6 s and 18 s (spin-polarised) on 16 vCPUs (AMD EPYC).", "r²SCAN+rVV10 relaxation (8 atoms, 288 k-points, spin-polarised, 7 steps): 5 s on one H100 GPU.", "r²SCAN+rVV10 relaxation (8 atoms, 288 k-points, 7 steps): 13 s on 16 vCPUs (AMD EPYC).", "r²SCAN+rVV10 single point with band energies (8 atoms, 648 k-points, bands at 404 k-points, spin-polarised): 37 s on 4 vCPUs (AMD EPYC 9R45).", "Together these used 19 vCPU-minutes and 5 s of an H100."]}}